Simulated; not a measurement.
{"formula": "ScPd2Ag", "space_group": "P4/mmm", "property": "plasma frequency and Fermi velocity", "method": {"name": "r²SCAN", "program": "The DFT code and BoltzTraP2 26.3.1", "known_error": "In our tests on 28 metals, its plasma frequencies missed the measured ones by 13% in the median and were mostly too high, most of all in the magnets Fe and FeSn, at 1.7 and 2.6 times the measured."}, "notes": ["BoltzTraP2 interpolated the bands from 273 irreducible k-points. The sums over the Fermi surface are at 300 K, without spin–orbit coupling. The plasma frequency is Drude's, unscreened. All electrons are taken to have one mean free path λ, which isn't calculated. Correlations that make electrons heavier are left out."], "structure": {"cell": {"a": 4.134, "c": 3.801}, "sites": [["Sc", "1a", 0, 0, 0], ["Pd", "2e", 0, 0.5, 0.5], ["Ag", "1c", 0.5, 0.5, 0]], "relaxed_in": "r²SCAN", "starting_structure": "a calculated one from the Alexandria database"}, "values": {"plasma_frequency_eV": 2.63, "rms_fermi_velocity_1e5_m_per_s": 4.77, "resistivity_times_mean_free_path_1e-16_ohm_m2": 43.2, "lowest_plasma_frequency_eV": 2.39, "highest_plasma_frequency_eV": 2.75, "resistivity_times_mean_free_path_along_best_axis_1e-16_ohm_m2": 41.1, "resistivity_times_mean_free_path_along_worst_axis_1e-16_ohm_m2": 48.2}, "ground_state": {"method": "r²SCAN", "program": "dft", "energy_above_hull_meV_per_atom": 11, "magnetic_order": "none"}, "notes_on_the_results": {"notes": ["The plasma frequency is 2.75 eV in the ab plane and 2.39 along c, with a root mean square of 2.63. On their own k-mesh, these sums have 0.19 states per eV and atom at the Fermi level.", "The resistivity times λ is 41.1 × 10⁻¹⁶ Ω m² in the ab plane and 48.2 along c, with a harmonic mean of 43.2."]}, "run_times": {"this_property": ["r²SCAN single point with band energies, 3 runs (4 atoms, 640 k-points): from 9 s (bands at 120 k-points) to 10 s (bands at 320 k-points) on 4 vCPUs (AMD EPYC), summing to 29 s.", "BoltzTraP2, band interpolation and Boltzmann transport, 2 runs (4 atoms): 9 s (5 bands, 120 irreducible k-points) and 9 s (4 bands, 273 irreducible k-points) on 4 vCPUs (AMD EPYC).", "Together these used 3.1 vCPU-minutes."]}}